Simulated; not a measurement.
{"property": "capture of carriers at a defect's level", "host": "wurtzite ZnO", "formula": "ZnO", "space_group": "P6_3mc", "defect": "an interstitial N", "symbol": "N_i", "level": "(+2/+1)", "method": "Every value is calculated by DFT, and not measured, in our plane-wave PAW DFT code. Each is under its method's name: the screened hybrid HSE06; DD-r²SCAN, which is r²SCAN with a share of 1/ε∞ = 0.229 of unscreened exact exchange; the middle-range hybrid HISS; or plain r²SCAN, whose gap is too narrow. The cell has 140 sites, on r²SCAN's lattice, with one mean-value k-point and smooth cutoffs centred on 510 eV (HSE06 and HISS) and 540 eV (DD-r²SCAN and r²SCAN). Each charge's start came from a search of many sites, shapes and spins in r²SCAN and HSE06. HSE06 relaxed those starts. To find two states that a downhill path joins, one charge's structure is then given the other charge and relaxed. Each method relaxed both states at those spins, and followed each along the line through the minima, with closed shells kept unpolarised. Lower electronic states were searched for at both minima's structures, and not at the other points. The points take a looser SCF tolerance than the default, which moved a test's energy by under 0.2 meV. Where the carrier leaves its orbital on the defect, the difference of the two curves is extended as a straight line. Levels have Kumagai and Oba's correction (Phys. Rev. B 89, 195205), and count from that method's own band edges. The ions beyond the cell are added, as a second vibration that a point charge displaces, to the relaxation energies, Huang–Rhys factors, light, barriers and cross-sections. Cross-sections follow Alkauskas, Yan and Van de Walle (Phys. Rev. B 90, 075202), on each method's anharmonic curves. All take HSE06's electron–phonon coupling with the bands within 26 meV of the edge, uncorrected for the cell's charge, and a point charge's Sommerfeld factor at HSE06's harmonic mean mass. That analysis is by our own code. There is no spin–orbit coupling, dispersion term, vibrational entropy or narrowing of the gap by vibrations.", "lab_check": {"result": "This kind missed most of the marks that were set before it was compared with measurements. Only its levels passed. The figures are HSE06's, mostly for Si, Ge and GaN, and no gate oxide or silicon nitride was checked.", "levels": "Passed in HSE06 and DD-r²SCAN, and missed in the other two. 55 of 57 were found, and missed by 0.13 eV on average (10% of the gap), and by up to 0.67. DD-r²SCAN's missed by 0.13, HISS's by 0.18 and r²SCAN's by 0.28. Differences within a host missed by 0.14 eV, which is 90% of their mean size, though those over 0.2 eV had the right sign in 93% of pairs. The only three in oxides (Ga₂O₃ and ZnO) were all about 0.4 eV too shallow (34 to 71% of their depth). HSE06's gaps of GaN and AlN are 8% too narrow, and the other hybrids' 5 to 16% too wide. Oxides' gaps may be further off.", "relaxation_energies": "Missed. 20 were too large by 0.17 eV on average (53% of the measured mean), as an offset and not a factor, and the other hybrids' were larger still. In GaN about 0.07 eV of that comes from how the measured ones are defined. Changes within a host were good to 28%, and those over 0.1 eV had the right sign in 96% of pairs. Ten phonon energies were 37% too low, largely as they leave out the ions beyond the cell.", "light": "Missed. All 16 energies were too low, by 0.45 eV on average (17%; DD-r²SCAN's missed by 12% and HISS's by 11%) and by up to 1.3 in ZnO, though changes over 0.2 eV within a host all had the right sign. Ten widths in GaN were within 11% on average, but their order was unreliable.", "cross_sections": "Missed badly. 30 of 44 got a value. The 16 that release under three times their relaxation energy were off by a median factor of 10, and by up to 10⁵. The other 14 were off by a median factor of about 6,000, and by up to 10¹⁰ or more, nearly all too low, as were all 7 at attractive centres.", "barriers": "Missed. The cross-sections' own had a value for only 11, which missed by 0.02 eV on average, or as much as their size. Of the 16 classical barriers on the curves, 8 were under 0.1 eV, and the rest were 0.12 to 2.3 eV. So a high barrier or a small cross-section here doesn't show that the real capture is slow."}, "known_error": "A random sample, of 69 levels of 25 defects, was repeated in HSE06 in a cell about twice as large, at one k-point. In gaps over 2 eV the levels moved by 0.3% of the gap on average, the relaxation energies by 1.5% of their mean and the barriers by 5% of theirs. In narrower gaps those were 1.3%, 7% and 27%, the last mostly in a few cases. Cross-sections typically moved under twofold, but at worst by over 10⁵ (in Ge). By the later, fuller set of those repeats, about one in nine distances between the minima, and one in seven Huang–Rhys factors, moved by 10% or more. Searching 26 crossings in all coordinates changed their barriers by about 20% of their mean, and lowered 5 by over 0.1 eV. In a small cell, VASP's HSE06 repeated 172 sums of the two relaxation energies to 0.3% of their mean in the wider gaps, and to 0.5% in the narrower. In one more it ended in another electronic state, and was 55% higher. A barrier that rests on an extended curve is rough. Searching 47 defects again, with three times the random moves, found a state that was over 0.1 eV lower at 5 of their 154 stable charges (3%), all in oxides.", "definitions": "Q is the mass-weighted distance along the straight line from the higher charge's minimum (x = 0) to the lower's (x = 1). A charge's relaxation energy is its energy at the other's structure above its own minimum. Its phonon energy is from the cell's curvature along Q about that minimum, and its Huang–Rhys factor counts the phonons in its relaxation. A barrier on the curves is the least classical energy at which the two states meet, with the carrier at its band's edge. Tunnelling or a crossing off the line can make a real activation energy far lower, and a repulsive centre's field adds to it. Marcus's is (released − λ)²/4λ, for the mean relaxation energy λ, where the two are within twofold. A capture is inverted if it releases more than the final charge's relaxation energy. Light's energies are vertical ones, between the level and that band's edge. They're given where they lie in the gap and both charges keep the carrier on the defect, and don't show that it glows. A width is at half height, for a Gaussian. It takes one vibration along the line for all those in the cell, and so is narrower than they would give wherever soft and stiff ones both take part. A cross-section is for direct capture by many phonons alone, into one final structure, and is the coefficient over √(3kT/m), with the density-of-states mass. It leaves out capture through excited or hydrogen-like states, other vibrations, Auger capture and light, so a real one can be far larger. The carrier is taken to be in its band, though many oxides trap holes by themselves. A host's atom between the sites, with an empty site beside it, has sometimes just swung aside by about 1 Å, with its bonds whole. A small v is a vacancy.", "band_gap_eV": {"HSE06": 2.54, "DD-r²SCAN": 3.35, "HISS": 3.46, "r²SCAN": 1.26}, "level_above_valence_band_eV": {"HSE06": 0.05, "DD-r²SCAN": 0.29, "HISS": 0.36}, "distance_between_the_minima_u½Å": {"HSE06": 3.98, "DD-r²SCAN": 4.07, "HISS": 4.14}, "longest_move_of_an_atom_Å": {"HSE06": 0.29, "DD-r²SCAN": 0.3, "HISS": 0.32}, "part_of_each_relaxation_energy_from_ions_beyond_the_cell_eV": 0.21, "states": [{"charge": 2, "net_spin_μB": 1, "structure_in_HSE06": "One N lies 0.57 Å from a 4-fold site of O, with 1 O at 1.14 Å and 2 Zn at 2.25 Å. Of the host's other atoms, these have drawn apart: Zn–O from 1.97 to 2.90 Å and O–Zn from 1.97 to 2.91 Å.", "relaxation_is_a_rough_one_from_an_extended_curve_in": "HSE06, DD-r²SCAN and HISS", "relaxation_energy_eV": {"HSE06": 1.08, "DD-r²SCAN": 1.17, "HISS": 1.36}, "phonon_energy_meV": {"HSE06": 23, "DD-r²SCAN": 24, "HISS": 25}, "Huang_Rhys_factor": {"HSE06": 40.0, "DD-r²SCAN": 43.0, "HISS": 49.0}}, {"charge": 1, "net_spin_μB": 2, "structure_in_HSE06": "One N lies 0.55 Å from a 4-fold site of O, with 1 O at 1.24 Å and 2 Zn at 2.08 Å. Of the host's other atoms, these have drawn apart: Zn–O from 1.97 to 2.81 Å and O–Zn from 1.97 to 2.81 Å.", "relaxation_energy_eV": {"HSE06": 1.4, "DD-r²SCAN": 1.49, "HISS": 1.6}, "phonon_energy_meV": {"HSE06": 26, "DD-r²SCAN": 27, "HISS": 27}, "Huang_Rhys_factor": {"HSE06": 49.0, "DD-r²SCAN": 51.0, "HISS": 54.0}}], "electron_capture": {"reaction": "N_i(+2) + e⁻ → N_i(+1)", "centre": "attractive", "energy_released_eV": {"HSE06": 2.5, "DD-r²SCAN": 3.06, "HISS": 3.1}, "barrier_rests_on_an_extended_curve_in": "DD-r²SCAN and HISS", "Marcus's_barrier_eV": {"HSE06": 0.32, "DD-r²SCAN": 0.57, "HISS": 0.45}, "emitted_light_eV": {"HSE06": 1.1, "DD-r²SCAN": 1.57, "HISS": 1.51}, "its_width_at_0_K_eV": {"HSE06": 0.5, "DD-r²SCAN": 0.52, "HISS": 0.53}, "doubts_on_the_cross_section": "An attractive centre often captures much faster through its hydrogen-like states.", "direct_multiphonon_cross_section_at_300_K_cm²": {"HSE06": 3.2e-18, "DD-r²SCAN": 1.6e-20, "HISS": 4.7e-20}, "its_range_among_the_hybrids_in_decades": 2.3, "in_HSE06": {"coupling_eV_per_u½Å": 0.0084, "coupling_taken_at": "N_i(+2)", "Sommerfeld_factor_at_300_K": 18.0, "coefficient_at_300_K_cm³_per_s": 7.6e-11, "cross_section_cm²": {"150 K": 4.8e-19, "450 K": 1.1e-17}, "its_activation_energy_near_300_K_eV": 0.08}}, "hole_capture": {"reaction": "N_i(+1) + h⁺ → N_i(+2)", "centre": "repulsive", "energy_released_eV": {"HSE06": 0.05, "DD-r²SCAN": 0.29, "HISS": 0.36}, "Marcus's_barrier_eV": {"HSE06": 0.29, "DD-r²SCAN": 0.2, "HISS": 0.21}, "absorbed_light_that_frees_the_carrier_eV": {"HSE06": 1.45, "DD-r²SCAN": 1.78, "HISS": 1.95}, "doubts_on_the_cross_section": "The coupling along the line is very weak, as it is where symmetry forbids it, so other vibrations, or a band just past the edge, may carry the capture.", "direct_multiphonon_cross_section_at_300_K_cm²": {"HSE06": "under 1e-24", "DD-r²SCAN": 8e-24, "HISS": 5.2e-24}, "in_HSE06": {"coupling_eV_per_u½Å": 0.0006, "coupling_taken_at": "N_i(+2)", "Sommerfeld_factor_at_300_K": 0.0015}}, "agreement_between_methods": {"the_level_lies": {"in the gap's lower half": "HSE06, DD-r²SCAN and HISS"}, "the_lower_barrier_on_the_curves_is": {"the electron's": "HSE06", "the hole's": "DD-r²SCAN and HISS"}, "the_electron's_capture_is": {"inverted": "HSE06, DD-r²SCAN and HISS"}, "the_hole's_capture_is": {"not inverted": "HSE06, DD-r²SCAN and HISS"}, "range_of_λ_among_the_hybrids_as_percent_of_its_mean": 18}, "atoms_in_HSE06": {"orbital_that_takes_the_carrier": "By Löwdin's projections at x = 0.5 and one k-point, which can make like atoms differ, it has 54% on N1 (mostly p) and 29% on O1 (mostly p), and 1% on the half of the atoms that is furthest from the defect.", "bonds_and_near_distances_that_change_most_Å_from_+2_to_+1": ["Zn4–O2 2.290 → 2.653", "Zn3–O1 2.417 → 2.108", "Zn4–O1 2.422 → 2.136", "Zn2–N1 2.253 → 2.076", "Zn1–N1 2.252 → 2.076", "Zn5–Zn4 2.750 → 2.902"], "columns": "atom | place at x = 0, in Å from the defect's middle | move to x = 1, in Å | moments at x = 0 and 1, in μB | Bader charges likewise", "nearest_atoms": ["N1 | 0.00 0.00 0.00 | 0.00 -0.03 0.01 | 0.48 1.03 | 0.36 -0.14", "O1 | 0.00 -0.91 -0.69 | 0.01 -0.12 -0.02 | 0.35 0.60 | -0.48 -0.65", "Zn1 | 2.06 0.72 0.55 | -0.16 -0.06 -0.05 | 0.04 0.08 | 1.28 1.29", "Zn2 | -2.06 0.72 0.55 | 0.17 -0.07 -0.05 | 0.04 0.08 | 1.28 1.29", "Zn3 | 0.00 -2.99 0.54 | 0.00 0.19 -0.10 | 0.00 0.03 | 1.28 1.31", "Zn4 | 0.00 -0.53 -3.08 | 0.00 -0.03 0.29 | 0.00 0.03 | 1.30 1.32", "Zn5 | 1.71 0.51 -4.97 | -0.05 -0.04 0.03 | 0.00 0.00 | 1.30 1.30", "O2 | 0.00 -0.49 -5.37 | 0.00 -0.01 -0.07 | 0.00 0.00 | -1.32 -1.31"]}, "curves_in_HSE06": {"columns": "x | Q in u½Å | the cell's energy in eV above its own minimum, of N_i(+2) | of N_i(+1). Brackets mark a point that the curve leaves out, as one charge's electrons are changing their state there or before it, and a dash one that wasn't obtained.", "points": ["-1.37 | -5.45 | 2.651 | –", "-1.06 | -4.20 | 1.437 | –", "-0.73 | -2.90 | 0.629 | (3.168)", "-0.39 | -1.53 | 0.163 | 2.249", "0.00 | 0.00 | 0.000 | 1.192", "0.25 | 0.99 | 0.060 | 0.679", "0.50 | 1.99 | 0.231 | 0.307", "0.75 | 2.98 | 0.493 | 0.078", "1.00 | 3.98 | (0.568) | 0.000", "1.34 | 5.32 | (0.707) | 0.152", "1.66 | 6.62 | (1.157) | 0.619", "1.98 | 7.87 | (1.947) | 1.426", "2.29 | 9.10 | (3.144) | 2.635"]}, "host_crystal": {"primitive_cell_Å": ["3.2354 0.0000 0.0000", "-1.6177 2.8020 0.0000", "0.0000 0.0000 5.2115"], "supercell_matrix": [[2, 4, -1], [1, -3, -1], [-4, -3, -1]], "nearest_image_Å": 12.4, "means_over_directions_in_r²SCAN": {"optical_permittivity": 4.36, "static_permittivity": 9.08, "mean_longitudinal_optical_phonon_meV": 70}, "masses_of_one_band_and_valley_in_HSE06": {"electron": {"density_of_states": 0.25, "harmonic_mean": 0.25}, "hole": {"density_of_states": 1.7, "harmonic_mean": 0.7}}}, "notes_on_the_results": {"notes_with_values_in_HSE06_unless_they_name_another_method": ["This N_i(+2) lies 0.18 eV above the lowest that was found at that charge, and so is metastable. The level between the two charges' lowest states is at 0.23 eV from the valence band's edge.", "N_i(+2) is never the lowest charge (a negative U), by at least 0.24 eV: +3 and +1 are equal at 0.47 eV from the valence band's edge.", "In r²SCAN a carrier spread over the cell on relaxing, so there are no values."]}, "run_times": ["HSE06 relaxation and search for lower electronic states in our DFT code, 4 runs (141 atoms): 18 to 38 s each on one H200.", "HSE06 in our DFT code: both charges' relaxations, the points of both curves, and the searches for lower electronic states (141 atoms): 163 s on one H200.", "HSE06 relaxation of the perfect supercell, and band edges in the primitive cell, in our DFT code (140 atoms): 13 s on one H200.", "HSE06 electron–phonon couplings with the band edges in our DFT code (141 atoms): 75 s on one H200.", "DD-r²SCAN in our DFT code: both charges' relaxations, the points of both curves, and the searches for lower electronic states (141 atoms): 228 s on one H200.", "DD-r²SCAN relaxation of the perfect supercell, and band edges in the primitive cell, in our DFT code (140 atoms): 17 s on one H200.", "HISS in our DFT code: both charges' relaxations, the points of both curves, and the searches for lower electronic states (141 atoms): 224 s on one H200.", "HISS relaxation of the perfect supercell, and band edges in the primitive cell, in our DFT code (140 atoms): 26 s on one H200.", "r²SCAN in our DFT code: both charges' relaxations, the points of both curves, and the searches for lower electronic states (141 atoms): 629 s on 32 vCPUs (AMD EPYC).", "r²SCAN relaxation of the perfect supercell, and band edges in the primitive cell, in our DFT code (140 atoms): 12 s on 32 vCPUs (AMD EPYC)."]}